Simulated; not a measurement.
{"formula": "V2Pd9Al", "space_group": "P4/mmm", "property": "altermagnetism and spin splitting", "method": {"name": "r²SCAN", "program": "dft", "known_error": "Its classing of a given order agreed with a second analysis for all 137 antiferromagnets in our tests, so it is as sure as the calculated order and structure."}, "notes": ["The remaining notes are on the crystal's structure and ground state.", "r²SCAN can give a metal moments that are too large, or that the real one lacks, and can choose the wrong order."], "values": {"is_altermagnet": false, "largest_spin_moment_within_a_sphere_μB": 1.67}, "structure": {"cell": {"a": 3.859, "c": 11.695}, "sites": [["V", "2g", 0, 0, 0.3292], ["Pd", "1c", 0.5, 0.5, 0], ["Pd", "2e", 0, 0.5, 0.5], ["Pd", "2h", 0.5, 0.5, 0.3337], ["Pd", "4i", 0, 0.5, 0.1678], ["Al", "1a", 0, 0, 0]], "relaxed_in": "r²SCAN", "starting_structure": "a calculated one from the Alexandria database"}, "ground_state": {"method": "r²SCAN", "program": "dft", "energy_above_hull_meV_per_atom": 4, "magnetic_order": "antiferromagnetic"}, "notes_on_the_results": {"notes": ["In the calculated order, spins are opposed in all of the V–V pairs at 3.86 Å and in all at 4.00 Å. The real crystal's pattern can be another.", "It isn't an altermagnet, since a translation takes one spin's atoms to the other's, which makes the two spins' bands the same at every k-point. None of the orders that were searched is one."]}}